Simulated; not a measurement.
{"material": "HfRh on InP(110)", "family": "metallic compounds on III–V and II–VI semiconductors", "design": {"semiconductor": "InP", "face": "(110)", "contact": "HfRh"}, "name": "HfRh on InP(110)", "semiconductor": "InP", "semiconductor_face": "(110)", "contact": "HfRh", "contact_structure": "relaxed from COD 1522742", "contact_space_group": "Pm-3m", "spin": "none, so any magnetic order is left out", "terminating_element": null, "segregated_element": null, "method": "Periodic cells of alternating semiconductor and contact, each with two interfaces and its own orientation of the contact, which takes the strain. The learned potential PET-MAD chose each cell's endings and arrangement. Our DFT code then relaxed all but the semiconductor's middle in r²SCAN (PAW, 480 eV). A barrier joins r²SCAN's Fermi level to the bulk's HSE06 band edges through the electrostatic potential in that middle, with spin–orbit coupling in the valence edge. It and the interface energy are means of the cell's two interfaces. The interface energy is against the bulk semiconductor and the strained contact, whose strain energy is the learned potential's, at the chemical potentials given, which are in the middle of any range that is left free, and against the pure element for any added atoms. That with no reservoir has each cell at the potentials that favour it least, of those that the two crystals allow. A relaxation has settled once its forces are under 0.12 eV/Å and the next step promises under 0.03 eV, or once they are under 0.35 eV/Å and two steps have gained under 0.03 eV.", "check_against_measurements": {"summary": "This method failed its comparison with measurements on such contacts. Against 47 published barriers of cleanly laid contacts on III–V crystals, nearly all pure metals and two on an antimony-covered face, it was 0.30 eV off (root mean square), and 0.19 eV too low on average. The difference between two contacts on one crystal was 0.22 eV off, which is worse than the 0.17 eV of predicting none, though the difference between two semiconductors under one metal did beat that. These compounds, the ordered alloys and interface energies are unchecked. So these values are this method's, and aren't known to be a real contact's.", "properties": {}}, "notes": ["every interface is clean and at 0 K; the search lets the outer 3 to 4 Å of each crystal mix, which for a reactive metal can take up most or all of the contact, as that may be only 11 Å thick", "the search is short and can miss the lowest arrangement, and the barriers have no image lowering or band bending", "the k-mesh is shifted to leave out the zone's centre, so states at a band's very edge aren't sampled; a negative barrier means that the Fermi level lies in the band, and its size is rough", "VASP supplied the band edges' small steps from the k-mesh to the true extrema, and the spin–orbit shift"], "caution": "Some of these results are doubtful; see the notes after them.", "electron_barrier_eV": 0.29, "hole_barrier_eV": 1.05, "hse06_band_gap_eV": 1.34, "interface_energy_J_per_m2": 0.17, "interface_energy_with_no_reservoir_J_per_m2": 0.65, "values_are": "means over the cells", "cells_without_a_result": 0, "barrier_standard_error_eV": 0.1, "barrier_standard_error_is": "from the difference between a cell's two interfaces", "chemical_potentials_against_the_elements_eV": {"In": -0.38, "P": -0.38, "Hf": -0.87, "Rh": -0.87}, "cells": [{"contact_face": "(210)", "contact_strains_percent": [4.8, -0.6], "area_angstrom2": 73.9, "formula": "Hf26In37P41Rh25", "electron_barrier_eV": 0.45, "hole_barrier_eV": 0.89, "interface_energy_J_per_m2": 0.11, "k_mesh": [4, 4, 1], "largest_force_eV_per_angstrom": 0.033, "relaxation_settled": true, "thickest_mixed_layer_angstrom": 3.8, "contact_atoms": 51, "contact_atoms_over_3.6_angstrom_from_the_semiconductors": 22, "structure_from_the_learned_potential": {"lattice_angstrom": [[4.174, 5.904, 0.0], [-8.349, 5.904, 0.0], [1.907, -5.933, 38.312]], "species": ["Hf", "Hf", "Hf", "Rh", "Rh", "Rh", "Hf", "Hf", "Hf", "Rh", "Rh", "P", "P", "P", "Rh", "Hf", "Hf", "P", "P", "In", "In", "P", "In", "P", "P", "In", "In", "P", "P", "P", "In", "In", "In", "In", "In", "P", "P", "P", "In", "In", "In", "P", "P", "P", "In", "In", "In", "P", "P", "P", "In", "In", "In", "P", "P", "P", "In", "In", "In", "P", "P", "P", "In", "In", "In", "P", "P", "P", "P", "In", "P", "In", "P", "In", "In", "In", "P", "P", "In", "P", "In", "In", "P", "In", "P", "Rh", "P", "In", "In", "In", "Hf", "P", "Hf", "P", "Hf", "Rh", "Rh", "P", "Rh", "Hf", "Hf", "Hf", "Rh", "Rh", "Rh", "Hf", "Hf", "Hf", "Rh", "Rh", "Rh", "Hf", "Hf", "Hf", "Rh", "Rh", "Rh", "Hf", "Hf", "Hf", "Rh", "Rh", "Rh", "Hf", "Hf", "Hf", "Rh", "Rh", "Rh"], "cartesian_positions_angstrom": [[-4.794, 5.397, -15.118], [0.863, 1.437, -14.957], [-1.873, 3.464, -14.879], [-4.807, 8.0, -14.67], [0.611, 4.664, -14.659], [-2.139, 6.205, -14.564], [3.076, 4.859, -13.767], [-2.285, 8.755, -13.521], [0.419, 7.06, -13.462], [-3.713, 4.1, -13.123], [-1.024, 1.399, -12.983], [0.474, 3.215, -12.905], [-5.989, 5.148, -12.751], [-4.582, 8.745, -12.349], [-6.476, 7.402, -12.229], [-1.215, 4.594, -11.772], [-3.96, 6.306, -11.621], [-2.637, 2.493, -11.626], [-1.538, 7.183, -11.592], [4.214, 5.849, -11.03], [-6.384, 8.562, -9.672], [0.027, 4.407, -9.487], [-1.845, 8.888, -9.508], [-4.135, 4.792, -9.44], [-4.174, 10.061, -9.219], [-2.192, 3.116, -9.136], [-0.025, 5.85, -7.352], [-2.023, 7.432, -7.349], [-6.299, 7.41, -7.336], [2.079, 7.319, -7.301], [-4.139, 11.766, -7.295], [-4.175, 6.026, -7.23], [-2.087, 8.855, -5.218], [-6.262, 8.855, -5.218], [-2.087, 2.952, -5.218], [-4.174, 4.428, -5.218], [-4.174, 10.331, -5.218], [0.0, 4.428, -5.218], [-4.174, 5.904, -3.131], [-4.174, 11.807, -3.131], [0.0, 5.904, -3.131], [-2.087, 7.38, -3.131], [-6.262, 7.38, -3.131], [2.087, 7.38, -3.131], [-2.087, 8.855, -1.044], [-6.262, 8.855, -1.044], [-2.087, 2.952, -1.044], [-4.174, 4.428, -1.044], [-4.174, 10.331, -1.044], [0.0, 4.428, -1.044], [-4.174, 5.904, 1.044], [-8.349, 5.904, 1.044], [0.0, 5.904, 1.044], [-2.087, 7.38, 1.044], [-6.262, 7.38, 1.044], [2.087, 7.38, 1.044], [-2.087, 8.855, 3.131], [-6.262, 8.855, 3.131], [-2.087, 2.952, 3.131], [-4.174, 4.428, 3.131], [-4.174, 10.331, 3.131], [0.0, 4.428, 3.131], [-4.174, 5.904, 5.218], [-8.349, 5.904, 5.218], [0.0, 5.904, 5.218], [-2.087, 7.38, 5.218], [-6.262, 7.38, 5.218], [2.087, 7.38, 5.218], [0.002, 4.352, 7.251], [-2.14, 2.969, 7.272], [-4.16, 10.331, 7.292], [-2.083, 8.85, 7.301], [-4.209, 4.465, 7.358], [-6.234, 8.815, 7.387], [0.104, 0.147, 9.277], [-0.013, 5.81, 9.316], [2.037, 7.331, 9.304], [-2.071, 7.308, 9.338], [-4.277, 5.976, 9.446], [-6.257, 7.585, 9.668], [-2.222, 3.079, 11.218], [-4.401, 10.131, 11.425], [0.044, 4.244, 11.398], [-1.9, 8.492, 11.613], [-4.282, 4.519, 11.656], [1.824, 2.683, 11.884], [0.356, 0.846, 12.565], [-4.358, 7.275, 12.987], [-0.921, 6.092, 13.1], [1.859, 6.883, 13.203], [-0.229, 3.067, 13.834], [2.294, 3.864, 13.921], [-3.845, 4.275, 14.295], [-2.134, 9.564, 14.506], [-6.747, 6.15, 14.647], [-1.54, 4.892, 15.496], [-4.213, 6.61, 15.664], [-1.498, 1.511, 15.692], [1.631, 2.547, 15.862], [1.14, 5.359, 15.746], [-4.266, 9.402, 15.929], [-1.548, 7.503, 15.897], [-3.354, 2.616, 16.661], [0.09, 0.19, 16.888], [-5.793, 4.342, 16.908], [-0.41, 3.172, 17.391], [-3.181, 5.104, 17.57], [-5.84, 7.012, 17.809], [-0.489, 5.886, 18.166], [-3.18, 7.885, 18.206], [2.229, 3.988, 18.269], [-0.668, 8.551, 18.876], [-3.472, 10.473, 18.942], [2.107, 6.646, 18.715], [-2.178, 3.436, 19.582], [-4.915, 5.315, 19.746], [0.475, 1.662, 19.605], [-2.342, 6.258, 20.403], [-5.065, 8.32, 20.536], [0.428, 4.311, 20.314], [0.362, 6.97, 20.968], [-2.414, 8.859, 21.162], [2.975, 5.148, 20.966], [-4.025, 3.786, 21.748], [-6.843, 5.922, 21.663], [-1.178, 1.928, 21.72], [-1.565, 4.763, 22.403], [-4.123, 6.67, 22.513], [1.571, 2.581, 22.631]]}, "structure_relaxed_in_r2scan": {"lattice_angstrom": [[4.174, 5.904, 0.0], [-8.349, 5.904, 0.0], [1.972, -5.931, 38.299]], "species": ["Hf", "Hf", "Hf", "Rh", "Rh", "Rh", "Hf", "Hf", "Hf", "Rh", "Rh", "P", "P", "P", "Rh", "Hf", "Hf", "P", "P", "In", "In", "P", "In", "P", "P", "In", "In", "P", "P", "P", "In", "In", "In", "In", "In", "P", "P", "P", "In", "In", "In", "P", "P", "P", "In", "In", "In", "P", "P", "P", "In", "In", "In", "P", "P", "P", "In", "In", "In", "P", "P", "P", "In", "In", "In", "P", "P", "P", "P", "In", "P", "In", "P", "In", "In", "In", "P", "P", "In", "P", "In", "In", "P", "In", "P", "Rh", "P", "In", "In", "In", "Hf", "P", "Hf", "P", "Hf", "Rh", "Rh", "P", "Rh", "Hf", "Hf", "Hf", "Rh", "Rh", "Rh", "Hf", "Hf", "Hf", "Rh", "Rh", "Rh", "Hf", "Hf", "Hf", "Rh", "Rh", "Rh", "Hf", "Hf", "Hf", "Rh", "Rh", "Rh", "Hf", "Hf", "Hf", "Rh", "Rh", "Rh"], "cartesian_positions_angstrom": [[-4.913, 5.414, -15.086], [0.778, 1.495, -14.991], [-1.955, 3.512, -14.902], [-4.896, 8.014, -14.714], [0.531, 4.738, -14.633], [-2.187, 6.241, -14.592], [3.011, 4.861, -13.782], [-2.312, 8.738, -13.458], [0.36, 7.119, -13.47], [-3.726, 4.045, -13.128], [-1.039, 1.382, -12.965], [0.442, 3.214, -12.949], [-5.996, 5.134, -12.674], [-4.638, 8.729, -12.417], [-6.497, 7.402, -12.296], [-1.228, 4.608, -11.798], [-3.95, 6.321, -11.653], [-2.639, 2.474, -11.614], [-1.534, 7.207, -11.524], [4.18, 5.813, -11.057], [-6.38, 8.554, -9.705], [0.022, 4.404, -9.51], [-1.868, 8.89, -9.452], [-4.153, 4.792, -9.482], [-4.188, 10.066, -9.213], [-2.199, 3.121, -9.135], [-0.018, 5.834, -7.365], [-2.023, 7.412, -7.318], [-6.299, 7.414, -7.336], [2.077, 7.321, -7.292], [-4.132, 11.766, -7.294], [-4.18, 6.012, -7.249], [-2.087, 8.855, -5.218], [-6.262, 8.855, -5.218], [-2.087, 2.952, -5.218], [-4.174, 4.428, -5.218], [-4.174, 10.331, -5.218], [0.0, 4.428, -5.218], [-4.174, 5.904, -3.131], [-4.174, 11.807, -3.131], [0.0, 5.904, -3.131], [-2.087, 7.38, -3.131], [-6.262, 7.38, -3.131], [2.087, 7.38, -3.131], [-2.087, 8.855, -1.044], [-6.262, 8.855, -1.044], [-2.087, 2.952, -1.044], [-4.174, 4.428, -1.044], [-4.174, 10.331, -1.044], [0.0, 4.428, -1.044], [-4.174, 5.904, 1.044], [-8.349, 5.904, 1.044], [0.0, 5.904, 1.044], [-2.087, 7.38, 1.044], [-6.262, 7.38, 1.044], [2.087, 7.38, 1.044], [-2.087, 8.855, 3.131], [-6.262, 8.855, 3.131], [-2.087, 2.952, 3.131], [-4.174, 4.428, 3.131], [-4.174, 10.331, 3.131], [0.0, 4.428, 3.131], [-4.174, 5.904, 5.218], [-8.349, 5.904, 5.218], [0.0, 5.904, 5.218], [-2.087, 7.38, 5.218], [-6.262, 7.38, 5.218], [2.087, 7.38, 5.218], [0.017, 4.349, 7.245], [-2.122, 2.956, 7.291], [-4.152, 10.349, 7.289], [-2.079, 8.858, 7.299], [-4.193, 4.461, 7.351], [-6.214, 8.816, 7.387], [0.119, 0.139, 9.302], [-0.007, 5.798, 9.313], [2.05, 7.332, 9.343], [-2.053, 7.311, 9.331], [-4.263, 5.99, 9.427], [-6.244, 7.591, 9.662], [-2.212, 3.112, 11.246], [-4.407, 10.127, 11.448], [0.056, 4.269, 11.418], [-1.915, 8.522, 11.611], [-4.259, 4.555, 11.678], [1.818, 2.662, 11.916], [0.311, 0.835, 12.584], [-4.323, 7.234, 12.976], [-0.939, 6.081, 13.125], [1.836, 6.853, 13.178], [-0.279, 3.047, 13.881], [2.22, 3.799, 13.946], [-3.883, 4.194, 14.354], [-2.204, 9.571, 14.501], [-6.762, 6.155, 14.652], [-1.547, 4.9, 15.528], [-4.224, 6.602, 15.65], [-1.535, 1.525, 15.708], [1.621, 2.556, 15.939], [1.154, 5.34, 15.747], [-4.302, 9.395, 15.967], [-1.565, 7.484, 15.88], [-3.372, 2.624, 16.656], [0.047, 0.177, 16.861], [-5.802, 4.342, 16.882], [-0.433, 3.194, 17.411], [-3.183, 5.104, 17.569], [-5.888, 6.976, 17.83], [-0.567, 5.919, 18.164], [-3.251, 7.86, 18.224], [2.31, 3.89, 18.352], [-0.69, 8.562, 18.875], [-3.482, 10.492, 18.94], [2.072, 6.601, 18.724], [-2.213, 3.459, 19.578], [-4.855, 5.318, 19.712], [0.404, 1.632, 19.612], [-2.329, 6.284, 20.403], [-5.058, 8.32, 20.512], [0.424, 4.309, 20.291], [0.388, 6.953, 20.945], [-2.423, 8.939, 21.077], [2.98, 5.146, 21.006], [-4.017, 3.788, 21.762], [-6.84, 5.944, 21.626], [-1.167, 1.947, 21.73], [-1.572, 4.801, 22.388], [-4.127, 6.71, 22.475], [1.544, 2.65, 22.545]]}}, {"contact_face": "(100)", "contact_strains_percent": [4.8, -1.2], "area_angstrom2": 98.6, "formula": "Hf36In52P52Rh45", "electron_barrier_eV": 0.2, "hole_barrier_eV": 1.13, "interface_energy_J_per_m2": 0.23, "k_mesh": [4, 4, 1], "largest_force_eV_per_angstrom": 0.064, "relaxation_settled": true, "thickest_mixed_layer_angstrom": 0.0, "contact_atoms": 81, "contact_atoms_over_3.6_angstrom_from_the_semiconductors": 45, "structure_from_the_learned_potential": {"lattice_angstrom": [[8.349, 5.904, 0.0], [-8.349, 5.904, 0.0], [2.673, -1.733, 40.949]], "species": ["Rh", "Rh", "Rh", "Rh", "Rh", "Rh", "Rh", "Rh", "Rh", "Hf", "Hf", "Hf", "Hf", "Hf", "Hf", "Hf", "Hf", "Hf", "Rh", "Rh", "Rh", "Rh", "Rh", "Rh", "Rh", "Rh", "Rh", "P", "P", "P", "P", "In", "In", "In", "In", "In", "In", "P", "In", "In", "P", "P", "P", "P", "P", "In", "In", "P", "P", "In", "In", "In", "P", "In", "P", "In", "P", "In", "P", "In", "In", "In", "In", "P", "P", "P", "P", "In", "In", "In", "In", "P", "P", "P", "P", "In", "In", "In", "In", "P", "P", "P", "P", "In", "In", "In", "In", "P", "P", "P", "P", "In", "In", "In", "In", "P", "P", "P", "P", "In", "In", "In", "In", "P", "P", "P", "P", "In", "In", "P", "P", "In", "In", "P", "P", "P", "P", "P", "In", "In", "P", "In", "In", "In", "In", "In", "In", "P", "P", "P", "P", "Rh", "Rh", "Rh", "Rh", "Rh", "Rh", "Rh", "Rh", "Rh", "Hf", "Hf", "Hf", "Hf", "Hf", "Hf", "Hf", "Hf", "Hf", "Rh", "Rh", "Rh", "Rh", "Rh", "Rh", "Rh", "Rh", "Rh", "Hf", "Hf", "Hf", "Hf", "Hf", "Hf", "Hf", "Hf", "Hf", "Rh", "Rh", "Rh", "Rh", "Rh", "Rh", "Rh", "Rh", "Rh", "Hf", "Hf", "Hf", "Hf", "Hf", "Hf", "Hf", "Hf", "Hf"], "cartesian_positions_angstrom": [[-1.791, 6.102, -18.674], [-0.625, 1.147, -18.347], [0.368, 8.366, -18.584], [-6.244, 5.118, -18.515], [-4.472, 7.651, -18.303], [1.154, 3.629, -18.107], [4.882, 8.522, -18.149], [2.811, 6.297, -18.152], [5.252, 4.372, -17.808], [-3.811, 5.148, -17.118], [-0.47, 10.555, -17.024], [0.366, 5.961, -16.903], [2.33, 8.633, -16.757], [-1.28, 3.177, -16.57], [1.653, 1.242, -16.714], [-2.22, 7.95, -16.57], [5.118, 6.589, -16.196], [3.209, 3.904, -16.111], [-4.349, 7.038, -15.36], [-0.454, 0.805, -15.316], [-3.924, 3.199, -15.257], [0.137, 8.428, -15.166], [-6.372, 4.924, -15.142], [0.556, 4.005, -15.02], [2.37, 6.478, -15.2], [-2.108, 10.251, -14.961], [-2.034, 5.282, -14.914], [4.144, 5.19, -14.088], [0.039, 6.172, -14.21], [-0.064, 10.673, -13.983], [-4.215, 5.166, -13.973], [1.915, 2.039, -13.804], [-1.685, 2.676, -13.682], [-2.448, 8.002, -13.615], [2.359, 8.622, -13.514], [4.232, 5.958, -11.604], [-0.019, 11.634, -11.514], [-1.992, 1.473, -11.466], [0.056, 6.067, -11.554], [-4.221, 5.762, -11.412], [-6.294, 7.235, -11.396], [2.178, 7.464, -11.306], [-2.164, 7.286, -11.26], [4.165, 4.462, -9.497], [0.026, 4.456, -9.524], [2.088, 2.966, -9.43], [-2.027, 2.934, -9.389], [-0.013, 10.286, -9.354], [-4.143, 4.357, -9.321], [-2.133, 8.887, -9.302], [2.094, 8.869, -9.225], [4.188, 5.884, -7.33], [-6.254, 7.401, -7.333], [-0.008, 5.863, -7.34], [6.275, 7.374, -7.307], [0.012, 11.821, -7.293], [-2.08, 7.361, -7.28], [-4.174, 5.918, -7.285], [2.084, 7.32, -7.244], [-2.087, 8.855, -5.218], [2.087, 2.952, -5.218], [2.087, 8.855, -5.218], [-2.087, 2.952, -5.218], [-4.174, 4.428, -5.218], [0.0, 10.331, -5.218], [0.0, 4.428, -5.218], [4.174, 4.428, -5.218], [0.0, 0.0, -3.131], [4.174, 5.904, -3.131], [-4.174, 5.904, -3.131], [0.0, 5.904, -3.131], [-2.087, 7.38, -3.131], [-6.262, 7.38, -3.131], [2.087, 7.38, -3.131], [6.262, 7.38, -3.131], [2.087, 2.952, -1.044], [-2.087, 2.952, -1.044], [-2.087, 8.855, -1.044], [2.087, 8.855, -1.044], [0.0, 10.331, -1.044], [4.174, 4.428, -1.044], [-4.174, 4.428, -1.044], [0.0, 4.428, -1.044], [4.174, 5.904, 1.044], [0.0, 5.904, 1.044], [-8.349, 5.904, 1.044], [-4.174, 5.904, 1.044], [-6.262, 7.38, 1.044], [6.262, 7.38, 1.044], [-2.087, 7.38, 1.044], [2.087, 7.38, 1.044], [-2.087, 2.952, 3.131], [2.087, 8.855, 3.131], [2.087, 2.952, 3.131], [-2.087, 8.855, 3.131], [4.174, 4.428, 3.131], [0.0, 4.428, 3.131], [0.0, 10.331, 3.131], [-4.174, 4.428, 3.131], [0.0, 5.904, 5.218], [-4.174, 5.904, 5.218], [4.174, 5.904, 5.218], [0.0, 0.0, 5.218], [6.262, 7.38, 5.218], [2.087, 7.38, 5.218], [-6.262, 7.38, 5.218], [-2.087, 7.38, 5.218], [2.077, 8.912, 7.197], [-2.155, 8.901, 7.243], [-4.148, 4.369, 7.263], [-0.039, 10.302, 7.291], [-2.034, 2.944, 7.297], [2.073, 2.961, 7.315], [0.019, 4.466, 7.402], [4.141, 4.475, 7.396], [-2.172, 7.297, 9.198], [2.152, 7.465, 9.238], [-6.312, 7.244, 9.3], [-4.231, 5.787, 9.343], [0.038, 6.052, 9.45], [-2.027, 1.471, 9.368], [-0.042, 11.655, 9.441], [4.198, 5.953, 9.521], [2.304, 8.611, 11.451], [-2.39, 7.956, 11.581], [-1.728, 2.703, 11.565], [1.899, 2.039, 11.712], [-4.24, 5.179, 11.892], [-0.098, 10.659, 11.887], [0.049, 6.129, 12.113], [4.085, 5.194, 12.008], [-2.04, 5.268, 12.806], [-2.16, 10.268, 12.87], [2.314, 6.446, 13.145], [0.553, 3.971, 12.997], [0.081, 8.417, 13.121], [-6.404, 4.946, 13.072], [-3.958, 3.2, 13.172], [-0.453, 0.846, 13.166], [-4.372, 7.069, 13.286], [3.187, 3.923, 14.074], [5.064, 6.587, 14.126], [-2.28, 8.02, 14.574], [1.616, 1.292, 14.642], [-1.349, 3.159, 14.461], [2.283, 8.626, 14.641], [0.273, 5.942, 14.842], [-0.484, 10.613, 14.848], [-3.87, 5.17, 14.976], [5.229, 4.419, 15.772], [2.745, 6.312, 16.131], [4.812, 8.565, 16.059], [1.128, 3.636, 16.069], [-4.527, 7.655, 16.281], [-6.364, 5.121, 16.407], [0.166, 8.398, 16.34], [-0.682, 1.148, 16.268], [-1.867, 6.132, 16.594], [-1.311, 3.56, 17.533], [0.476, 6.153, 18.019], [2.587, 8.672, 17.707], [1.534, 1.555, 17.865], [3.265, 4.169, 17.616], [5.334, 6.513, 17.606], [-4.016, 5.443, 18.094], [-2.278, 8.41, 17.859], [-0.237, 10.758, 18.005], [-3.425, 2.874, 19.113], [-1.838, 6.362, 19.617], [0.343, 8.586, 19.345], [-0.764, 1.356, 19.369], [1.067, 3.817, 19.258], [2.931, 6.438, 19.277], [-6.496, 5.428, 19.618], [-4.598, 7.949, 19.426], [5.817, 4.61, 19.642], [-1.349, 3.946, 20.648], [0.52, 6.715, 21.203], [2.72, 8.959, 20.771], [1.284, 1.81, 21.21], [3.305, 4.35, 20.903], [5.447, 6.886, 21.005], [-4.131, 5.77, 21.102], [-2.372, 8.34, 21.293], [-0.231, 10.59, 21.321]]}, "structure_relaxed_in_r2scan": {"lattice_angstrom": [[8.349, 5.904, 0.0], [-8.349, 5.904, 0.0], [2.667, -1.744, 40.911]], "species": ["Rh", "Rh", "Rh", "Rh", "Rh", "Rh", "Rh", "Rh", "Rh", "Hf", "Hf", "Hf", "Hf", "Hf", "Hf", "Hf", "Hf", "Hf", "Rh", "Rh", "Rh", "Rh", "Rh", "Rh", "Rh", "Rh", "Rh", "P", "P", "P", "P", "In", "In", "In", "In", "In", "In", "P", "In", "In", "P", "P", "P", "P", "P", "In", "In", "P", "P", "In", "In", "In", "P", "In", "P", "In", "P", "In", "P", "In", "In", "In", "In", "P", "P", "P", "P", "In", "In", "In", "In", "P", "P", "P", "P", "In", "In", "In", "In", "P", "P", "P", "P", "In", "In", "In", "In", "P", "P", "P", "P", "In", "In", "In", "In", "P", "P", "P", "P", "In", "In", "In", "In", "P", "P", "P", "P", "In", "In", "P", "P", "In", "In", "P", "P", "P", "P", "P", "In", "In", "P", "In", "In", "In", "In", "In", "In", "P", "P", "P", "P", "Rh", "Rh", "Rh", "Rh", "Rh", "Rh", "Rh", "Rh", "Rh", "Hf", "Hf", "Hf", "Hf", "Hf", "Hf", "Hf", "Hf", "Hf", "Rh", "Rh", "Rh", "Rh", "Rh", "Rh", "Rh", "Rh", "Rh", "Hf", "Hf", "Hf", "Hf", "Hf", "Hf", "Hf", "Hf", "Hf", "Rh", "Rh", "Rh", "Rh", "Rh", "Rh", "Rh", "Rh", "Rh", "Hf", "Hf", "Hf", "Hf", "Hf", "Hf", "Hf", "Hf", "Hf"], "cartesian_positions_angstrom": [[-1.786, 6.104, -18.652], [-0.677, 1.137, -18.366], [0.334, 8.368, -18.539], [-6.238, 5.064, -18.507], [-4.509, 7.641, -18.325], [1.131, 3.601, -18.166], [4.848, 8.543, -18.192], [2.795, 6.281, -18.159], [5.226, 4.374, -17.827], [-3.819, 5.16, -17.106], [-0.458, 10.561, -17.027], [0.322, 5.939, -16.91], [2.356, 8.605, -16.747], [-1.318, 3.157, -16.58], [1.646, 1.265, -16.73], [-2.249, 7.972, -16.6], [5.114, 6.602, -16.18], [3.213, 3.883, -16.094], [-4.365, 7.044, -15.358], [-0.46, 0.818, -15.338], [-3.897, 3.225, -15.276], [0.09, 8.378, -15.252], [-6.355, 4.931, -15.222], [0.58, 3.955, -15.072], [2.303, 6.436, -15.197], [-2.078, 10.251, -14.974], [-2.011, 5.276, -14.893], [4.141, 5.2, -14.093], [0.111, 6.093, -14.162], [-0.039, 10.655, -13.973], [-4.216, 5.157, -13.966], [1.892, 1.986, -13.794], [-1.63, 2.706, -13.683], [-2.436, 7.99, -13.644], [2.309, 8.612, -13.575], [4.235, 5.979, -11.616], [-0.028, 11.604, -11.522], [-1.984, 1.483, -11.478], [0.048, 6.108, -11.547], [-4.22, 5.752, -11.421], [-6.305, 7.207, -11.38], [2.186, 7.5, -11.332], [-2.186, 7.302, -11.268], [4.155, 4.478, -9.494], [0.024, 4.474, -9.518], [2.08, 2.97, -9.446], [-2.022, 2.935, -9.393], [-0.021, 10.286, -9.341], [-4.138, 4.361, -9.313], [-2.144, 8.895, -9.31], [2.096, 8.88, -9.234], [4.185, 5.888, -7.338], [-6.256, 7.41, -7.331], [-0.007, 5.87, -7.347], [6.273, 7.378, -7.302], [0.012, 11.823, -7.3], [-2.085, 7.368, -7.278], [-4.175, 5.921, -7.293], [2.082, 7.33, -7.246], [-2.087, 8.855, -5.218], [2.087, 2.952, -5.218], [2.087, 8.855, -5.218], [-2.087, 2.952, -5.218], [-4.174, 4.428, -5.218], [0.0, 10.331, -5.218], [0.0, 4.428, -5.218], [4.174, 4.428, -5.218], [0.0, 0.0, -3.131], [4.174, 5.904, -3.131], [-4.174, 5.904, -3.131], [0.0, 5.904, -3.131], [-2.087, 7.38, -3.131], [-6.262, 7.38, -3.131], [2.087, 7.38, -3.131], [6.262, 7.38, -3.131], [2.087, 2.952, -1.044], [-2.087, 2.952, -1.044], [-2.087, 8.855, -1.044], [2.087, 8.855, -1.044], [0.0, 10.331, -1.044], [4.174, 4.428, -1.044], [-4.174, 4.428, -1.044], [0.0, 4.428, -1.044], [4.174, 5.904, 1.044], [0.0, 5.904, 1.044], [-8.349, 5.904, 1.044], [-4.174, 5.904, 1.044], [-6.262, 7.38, 1.044], [6.262, 7.38, 1.044], [-2.087, 7.38, 1.044], [2.087, 7.38, 1.044], [-2.087, 2.952, 3.131], [2.087, 8.855, 3.131], [2.087, 2.952, 3.131], [-2.087, 8.855, 3.131], [4.174, 4.428, 3.131], [0.0, 4.428, 3.131], [0.0, 10.331, 3.131], [-4.174, 4.428, 3.131], [0.0, 5.904, 5.218], [-4.174, 5.904, 5.218], [4.174, 5.904, 5.218], [0.0, 0.0, 5.218], [6.262, 7.38, 5.218], [2.087, 7.38, 5.218], [-6.262, 7.38, 5.218], [-2.087, 7.38, 5.218], [2.092, 8.922, 7.205], [-2.154, 8.909, 7.249], [-4.134, 4.377, 7.255], [-0.034, 10.304, 7.279], [-2.023, 2.944, 7.305], [2.078, 2.967, 7.325], [0.025, 4.478, 7.388], [4.144, 4.493, 7.394], [-2.171, 7.322, 9.21], [2.174, 7.506, 9.272], [-6.304, 7.232, 9.29], [-4.211, 5.79, 9.35], [0.048, 6.086, 9.435], [-2.003, 1.501, 9.397], [-0.037, 11.64, 9.448], [4.218, 5.978, 9.536], [2.275, 8.605, 11.517], [-2.378, 7.958, 11.608], [-1.655, 2.747, 11.589], [1.884, 2.011, 11.704], [-4.206, 5.211, 11.894], [-0.049, 10.649, 11.884], [0.155, 6.021, 12.04], [4.101, 5.212, 12.03], [-1.984, 5.307, 12.821], [-2.108, 10.266, 12.877], [2.243, 6.41, 13.148], [0.596, 3.924, 13.06], [0.03, 8.337, 13.191], [-6.357, 4.971, 13.133], [-3.906, 3.275, 13.192], [-0.462, 0.859, 13.203], [-4.377, 7.097, 13.305], [3.204, 3.933, 14.086], [5.082, 6.619, 14.1], [-2.304, 8.055, 14.611], [1.609, 1.341, 14.653], [-1.371, 3.163, 14.484], [2.329, 8.616, 14.622], [0.238, 5.952, 14.853], [-0.419, 10.586, 14.84], [-3.891, 5.194, 15.002], [5.252, 4.476, 15.817], [2.75, 6.324, 16.136], [4.834, 8.586, 16.092], [1.087, 3.624, 16.1], [-4.541, 7.705, 16.321], [-6.409, 5.19, 16.42], [0.203, 8.399, 16.338], [-0.742, 1.108, 16.273], [-1.88, 6.175, 16.581], [-1.348, 3.546, 17.552], [0.488, 6.123, 17.992], [2.597, 8.697, 17.676], [1.494, 1.56, 17.866], [3.265, 4.177, 17.617], [5.301, 6.529, 17.642], [-4.06, 5.469, 18.06], [-2.27, 8.401, 17.866], [-0.275, 10.724, 17.999], [-3.429, 2.863, 19.157], [-1.898, 6.295, 19.58], [0.411, 8.506, 19.295], [-0.793, 1.271, 19.402], [1.048, 3.786, 19.242], [2.899, 6.446, 19.283], [-6.503, 5.427, 19.574], [-4.595, 7.937, 19.442], [5.741, 4.588, 19.626], [-1.347, 3.888, 20.653], [0.482, 6.68, 21.166], [2.656, 8.919, 20.749], [1.29, 1.768, 21.197], [3.258, 4.322, 20.893], [5.377, 6.84, 21.008], [-4.148, 5.686, 21.066], [-2.398, 8.302, 21.253], [-0.285, 10.565, 21.268]]}}, {"contact_face": "(110)", "contact_strains_percent": [4.8, 4.8], "area_angstrom2": 49.3, "formula": "Hf20In25P29Rh21", "electron_barrier_eV": 0.2, "hole_barrier_eV": 1.13, "interface_energy_J_per_m2": 0.09, "rough_electron_barriers_at_the_semiconductors_upper_and_lower_faces_from_the_field_in_its_middle_eV": [-0.17, 0.58], "k_mesh": [4, 4, 1], "largest_force_eV_per_angstrom": 0.085, "relaxation_settled": true, "thickest_mixed_layer_angstrom": 1.2, "contact_atoms": 41, "contact_atoms_over_3.6_angstrom_from_the_semiconductors": 24, "structure_from_the_learned_potential": {"lattice_angstrom": [[0.0, 5.904, 0.0], [-8.349, 0.0, 0.0], [-2.145, -1.36, 42.057]], "species": ["Rh", "Rh", "Hf", "Rh", "Hf", "Hf", "P", "Rh", "Rh", "Rh", "Hf", "P", "Hf", "P", "P", "In", "In", "In", "In", "P", "P", "P", "P", "In", "In", "In", "In", "P", "P", "In", "In", "P", "P", "In", "In", "P", "P", "In", "In", "P", "P", "In", "In", "P", "P", "In", "In", "P", "P", "P", "In", "In", "P", "In", "P", "P", "In", "P", "In", "In", "P", "In", "P", "P", "P", "Hf", "Hf", "Hf", "Rh", "Rh", "Rh", "Hf", "Rh", "Hf", "Rh", "Hf", "Rh", "Hf", "Rh", "Hf", "Rh", "Hf", "Rh", "Hf", "Rh", "Hf", "Rh", "Hf", "Rh", "Hf", "Rh", "Hf", "Rh", "Hf", "Rh"], "cartesian_positions_angstrom": [[-6.209, 0.609, -15.856], [-3.752, 2.383, -15.883], [-1.036, 1.513, -15.767], [-1.311, 4.295, -15.735], [-3.778, 5.375, -15.519], [-6.489, 3.348, -15.451], [-7.905, 5.389, -14.648], [-7.462, 1.525, -13.627], [-5.642, 5.246, -13.394], [-1.622, 0.18, -13.391], [-4.46, 2.271, -13.323], [-3.432, 4.67, -13.007], [-1.105, 3.282, -13.131], [-6.765, 3.36, -12.396], [-2.492, 1.608, -11.688], [-7.972, 5.794, -11.52], [-4.862, 0.339, -10.945], [-6.143, 2.815, -9.636], [-2.04, 3.012, -9.455], [-8.236, 4.413, -9.369], [-4.161, 4.434, -9.301], [-2.076, 1.502, -7.362], [-6.268, 1.51, -7.346], [-8.334, 5.922, -7.288], [-4.186, 0.034, -7.249], [-2.087, 2.952, -5.218], [-6.262, 2.952, -5.218], [-4.174, 4.428, -5.218], [0.0, 4.428, -5.218], [0.0, 0.0, -3.131], [-4.174, 0.0, -3.131], [-2.087, 1.476, -3.131], [-6.262, 1.476, -3.131], [-6.262, 2.952, -1.044], [-2.087, 2.952, -1.044], [0.0, 4.428, -1.044], [-4.174, 4.428, -1.044], [-4.174, 0.0, 1.044], [0.0, 0.0, 1.044], [-6.262, 1.476, 1.044], [-2.087, 1.476, 1.044], [-2.087, 2.952, 3.131], [-6.262, 2.952, 3.131], [-4.174, 4.428, 3.131], [0.0, 4.428, 3.131], [0.0, 0.0, 5.218], [-4.174, 0.0, 5.218], [-2.087, 1.476, 5.218], [-6.262, 1.476, 5.218], [-4.182, 4.39, 7.272], [-2.069, 2.958, 7.285], [-6.293, 2.951, 7.288], [-0.003, 4.449, 7.361], [-4.188, 0.026, 9.272], [-2.099, 1.464, 9.378], [-6.276, 1.473, 9.396], [-0.013, 0.013, 9.466], [-4.163, 4.439, 11.314], [-6.248, 2.963, 11.448], [-2.116, 2.883, 11.472], [-0.04, 4.352, 11.573], [-4.194, 5.713, 13.462], [-0.122, 4.742, 13.774], [-6.292, 1.902, 13.74], [-2.446, 1.88, 13.797], [-6.989, 0.071, 15.38], [-4.414, 2.114, 15.445], [-1.755, 3.837, 15.483], [-1.317, 0.649, 15.491], [-7.234, 3.207, 15.56], [-4.392, 4.818, 15.891], [-0.227, 1.978, 17.54], [-0.158, 4.946, 17.651], [-2.952, 0.138, 17.62], [-5.825, 1.077, 17.72], [-5.859, 3.984, 17.826], [-3.175, 2.996, 17.8], [-4.405, 2.006, 19.916], [-4.275, 5.144, 19.933], [-1.666, 4.0, 19.772], [-1.64, 1.053, 19.863], [-7.28, 0.087, 19.86], [-7.372, 2.909, 19.838], [-3.006, 0.046, 22.166], [-2.983, 3.077, 22.061], [-0.321, 2.079, 22.047], [-0.406, 4.865, 22.004], [-5.859, 4.032, 21.895], [-5.878, 1.094, 21.952], [-1.662, 3.993, 24.371], [-1.544, 1.252, 24.322], [-7.246, 0.091, 24.073], [-7.248, 3.078, 24.188], [-4.544, 2.095, 24.095], [-4.583, 4.898, 24.147]]}, "structure_relaxed_in_r2scan": {"lattice_angstrom": [[0.0, 5.904, 0.0], [-8.349, 0.0, 0.0], [-1.946, -1.184, 42.154]], "species": ["Rh", "Rh", "Hf", "Rh", "Hf", "Hf", "P", "Rh", "Rh", "Rh", "Hf", "P", "Hf", "P", "P", "In", "In", "In", "In", "P", "P", "P", "P", "In", "In", "In", "In", "P", "P", "In", "In", "P", "P", "In", "In", "P", "P", "In", "In", "P", "P", "In", "In", "P", "P", "In", "In", "P", "P", "P", "In", "In", "P", "In", "P", "P", "In", "P", "In", "In", "P", "In", "P", "P", "P", "Hf", "Hf", "Hf", "Rh", "Rh", "Rh", "Hf", "Rh", "Hf", "Rh", "Hf", "Rh", "Hf", "Rh", "Hf", "Rh", "Hf", "Rh", "Hf", "Rh", "Hf", "Rh", "Hf", "Rh", "Hf", "Rh", "Hf", "Rh", "Hf", "Rh"], "cartesian_positions_angstrom": [[-6.426, 0.181, -15.949], [-3.854, 2.228, -15.925], [-1.163, 1.281, -15.766], [-1.483, 4.202, -15.927], [-3.934, 5.107, -15.516], [-6.682, 3.153, -15.476], [-8.126, 5.127, -14.529], [-7.52, 1.31, -13.75], [-5.676, 5.118, -13.352], [-1.733, 0.145, -13.305], [-4.575, 2.212, -13.389], [-3.477, 4.589, -13.012], [-1.229, 3.191, -13.3], [-6.967, 3.232, -12.538], [-2.61, 1.59, -11.688], [-7.985, 5.662, -11.552], [-4.961, 0.335, -10.957], [-6.183, 2.788, -9.627], [-2.104, 3.029, -9.494], [-8.277, 4.374, -9.362], [-4.226, 4.448, -9.305], [-2.087, 1.507, -7.37], [-6.279, 1.5, -7.321], [-8.344, 5.915, -7.305], [-4.192, 0.037, -7.256], [-2.087, 2.952, -5.218], [-6.262, 2.952, -5.218], [-4.174, 4.428, -5.218], [0.0, 4.428, -5.218], [0.0, 0.0, -3.131], [-4.174, 0.0, -3.131], [-2.087, 1.476, -3.131], [-6.262, 1.476, -3.131], [-6.262, 2.952, -1.044], [-2.087, 2.952, -1.044], [0.0, 4.428, -1.044], [-4.174, 4.428, -1.044], [-4.174, 0.0, 1.044], [0.0, 0.0, 1.044], [-6.262, 1.476, 1.044], [-2.087, 1.476, 1.044], [-2.087, 2.952, 3.131], [-6.262, 2.952, 3.131], [-4.174, 4.428, 3.131], [0.0, 4.428, 3.131], [0.0, 0.0, 5.218], [-4.174, 0.0, 5.218], [-2.087, 1.476, 5.218], [-6.262, 1.476, 5.218], [-4.176, 4.398, 7.272], [-2.066, 2.953, 7.3], [-6.278, 2.942, 7.305], [0.007, 4.442, 7.351], [-4.171, 0.004, 9.308], [-2.08, 1.447, 9.379], [-6.256, 1.467, 9.409], [0.011, 0.0, 9.47], [-4.154, 4.414, 11.351], [-6.261, 2.953, 11.483], [-2.087, 2.883, 11.473], [-0.034, 4.378, 11.593], [-4.139, 5.704, 13.488], [-0.108, 4.783, 13.786], [-6.33, 1.905, 13.794], [-2.412, 1.849, 13.803], [-6.949, 0.049, 15.443], [-4.404, 2.115, 15.438], [-1.74, 3.795, 15.477], [-1.308, 0.587, 15.512], [-7.327, 3.201, 15.551], [-4.286, 4.794, 15.908], [-0.205, 1.949, 17.544], [-0.192, 4.866, 17.714], [-2.914, 0.139, 17.644], [-5.734, 1.022, 17.737], [-5.847, 3.882, 17.741], [-3.08, 3.005, 17.853], [-4.371, 1.968, 19.943], [-4.344, 5.075, 19.94], [-1.602, 3.962, 19.837], [-1.569, 1.018, 19.873], [-7.219, 0.033, 19.822], [-7.258, 2.894, 19.874], [-2.956, -0.018, 22.125], [-2.86, 2.937, 22.06], [-0.232, 2.012, 22.091], [-0.246, 4.938, 22.011], [-5.802, 4.016, 21.991], [-5.925, 1.032, 21.969], [-1.62, 3.892, 24.388], [-1.47, 0.954, 24.281], [-7.17, 0.045, 24.23], [-7.158, 3.02, 24.165], [-4.458, 2.03, 24.112], [-4.477, 5.022, 24.118]]}}, {"contact_face": "(100)", "contact_strains_percent": [4.8, -1.2], "area_angstrom2": 98.6, "formula": "Hf37In52P54Rh45", "electron_barrier_eV": 0.3, "hole_barrier_eV": 1.04, "interface_energy_J_per_m2": 0.24, "rough_electron_barriers_at_the_semiconductors_upper_and_lower_faces_from_the_field_in_its_middle_eV": [0.41, 0.19], "k_mesh": [4, 2, 1], "largest_force_eV_per_angstrom": 0.114, "relaxation_settled": true, "thickest_mixed_layer_angstrom": 2.0, "contact_atoms": 82, "contact_atoms_over_3.6_angstrom_from_the_semiconductors": 44, "structure_from_the_learned_potential": {"lattice_angstrom": [[4.174, 5.904, 0.0], [-12.523, 5.904, 0.0], [-4.114, 2.156, 41.292]], "species": ["Rh", "Rh", "Rh", "Rh", "Rh", "Rh", "Rh", "Rh", "Rh", "Hf", "Hf", "Hf", "Hf", "Hf", "Hf", "Hf", "Hf", "Hf", "Rh", "Rh", "Rh", "Rh", "Rh", "Rh", "Rh", "P", "P", "Rh", "Rh", "P", "P", "In", "P", "In", "Hf", "In", "In", "In", "In", "P", "P", "P", "In", "In", "P", "P", "In", "P", "P", "In", "In", "P", "In", "In", "In", "In", "In", "P", "P", "P", "P", "In", "In", "In", "In", "P", "P", "P", "P", "In", "In", "In", "In", "P", "P", "P", "P", "In", "In", "In", "In", "P", "P", "P", "P", "In", "In", "In", "In", "P", "P", "P", "P", "In", "In", "In", "In", "P", "P", "P", "P", "P", "P", "In", "P", "In", "In", "P", "In", "P", "In", "In", "In", "P", "In", "P", "P", "P", "P", "P", "In", "P", "In", "In", "In", "In", "In", "In", "In", "P", "P", "Rh", "P", "Rh", "P", "Rh", "Rh", "Rh", "Rh", "Rh", "Rh", "Rh", "P", "Hf", "Hf", "Hf", "Hf", "Hf", "Hf", "Hf", "Hf", "Hf", "Rh", "Rh", "Rh", "Rh", "Rh", "Rh", "Rh", "Rh", "Rh", "Hf", "Hf", "Hf", "Hf", "Hf", "Hf", "Hf", "Hf", "Hf", "Rh", "Rh", "Rh", "Rh", "Rh", "Rh", "Rh", "Rh", "Rh", "Hf", "Hf", "Hf", "Hf", "Hf", "Hf", "Hf", "Hf", "Hf"], "cartesian_positions_angstrom": [[-3.004, 5.52, -16.676], [-9.194, 10.123, -16.713], [0.157, 5.16, -16.575], [-2.8, 9.196, -16.527], [-6.502, 6.497, -16.508], [-3.965, 2.602, -16.51], [-9.775, 7.006, -16.54], [-6.107, 9.762, -16.56], [-0.154, 2.064, -16.257], [1.852, 6.858, -15.164], [-4.841, 8.007, -14.816], [-8.345, 5.138, -14.988], [-1.716, 7.157, -14.862], [-4.852, 4.73, -14.859], [-11.872, 5.671, -14.89], [-1.608, 3.922, -14.724], [-7.953, 8.316, -14.85], [1.613, 3.426, -14.637], [0.162, 5.69, -13.622], [-3.891, 2.662, -13.575], [-6.887, 3.366, -13.529], [-9.84, 6.865, -13.515], [-6.11, 9.953, -13.5], [-6.596, 6.259, -13.431], [-0.147, 1.738, -13.224], [2.592, 5.5, -13.101], [-3.652, 6.938, -12.931], [-2.464, 4.997, -12.621], [-8.843, 9.367, -12.654], [-2.054, 2.684, -12.147], [-6.833, 8.191, -12.164], [-8.364, 5.015, -11.789], [-10.691, 8.165, -11.785], [-5.062, 4.613, -11.781], [0.058, 4.111, -11.682], [-1.16, 7.226, -11.637], [-11.627, 5.6, -11.589], [-6.283, 8.702, -9.574], [-2.127, 3.077, -9.451], [-8.217, 10.428, -9.387], [-8.306, 4.204, -9.384], [-4.278, 4.423, -9.348], [-2.035, 8.589, -9.346], [2.149, 3.099, -9.308], [0.037, 4.578, -9.227], [-2.042, 1.538, -7.379], [-8.339, 5.809, -7.372], [-6.314, 7.364, -7.375], [-10.367, 7.387, -7.344], [-4.243, 5.906, -7.288], [-12.479, 5.956, -7.282], [-2.124, 7.304, -7.195], [0.04, 6.023, -7.159], [-6.262, 8.855, -5.218], [-6.262, 2.952, -5.218], [-10.436, 8.855, -5.218], [-2.087, 2.952, -5.218], [-8.349, 4.428, -5.218], [-4.174, 4.428, -5.218], [-8.349, 10.331, -5.218], [0.0, 4.428, -5.218], [-8.349, 5.904, -3.131], [-4.174, 5.904, -3.131], [-12.524, 5.904, -3.131], [0.0, 5.904, -3.131], [-6.262, 7.38, -3.131], [-2.087, 7.38, -3.131], [-10.436, 7.38, -3.131], [-2.087, 1.476, -3.131], [-6.262, 8.855, -1.044], [-6.262, 2.952, -1.044], [-10.436, 8.855, -1.044], [-2.087, 2.952, -1.044], [-8.349, 4.428, -1.044], [-4.174, 4.428, -1.044], [-8.349, 10.331, -1.044], [0.0, 4.428, -1.044], [-8.349, 5.904, 1.044], [-4.174, 5.904, 1.044], [-12.524, 5.904, 1.044], [0.0, 5.904, 1.044], [-6.262, 7.38, 1.044], [-2.087, 7.38, 1.044], [-10.436, 7.38, 1.044], [-2.087, 1.476, 1.044], [-6.262, 8.855, 3.131], [-6.262, 2.952, 3.131], [-10.436, 8.855, 3.131], [-2.087, 2.952, 3.131], [-8.349, 4.428, 3.131], [-4.174, 4.428, 3.131], [-8.349, 10.331, 3.131], [0.0, 4.428, 3.131], [-8.349, 5.904, 5.218], [-4.174, 5.904, 5.218], [-12.524, 5.904, 5.218], [0.0, 5.904, 5.218], [-6.262, 7.38, 5.218], [-2.087, 7.38, 5.218], [-10.436, 7.38, 5.218], [-2.087, 1.476, 5.218], [-8.393, 10.27, 7.255], [-8.306, 4.409, 7.275], [2.021, 2.938, 7.306], [-0.056, 4.418, 7.304], [-6.208, 2.966, 7.313], [-6.255, 8.876, 7.31], [-4.138, 4.468, 7.325], [-2.112, 2.91, 7.331], [-10.504, 7.209, 9.263], [-8.296, 5.97, 9.282], [-4.119, 6.078, 9.316], [-8.411, 11.669, 9.374], [-2.147, 1.345, 9.397], [-0.076, 5.832, 9.433], [-6.218, 7.476, 9.46], [-2.019, 7.51, 9.51], [-8.488, 9.979, 11.271], [-0.006, 4.075, 11.285], [-4.084, 4.648, 11.39], [-2.26, 2.872, 11.41], [-8.34, 4.7, 11.466], [-6.234, 3.252, 11.537], [-10.544, 8.25, 11.55], [-6.179, 8.973, 11.616], [-8.528, 6.252, 13.539], [-3.158, 5.464, 13.621], [-9.164, 10.099, 13.68], [0.284, 4.703, 13.685], [-3.082, 2.38, 13.93], [-2.313, 8.571, 14.036], [-10.611, 7.824, 14.228], [-5.963, 8.223, 14.231], [-6.372, 10.556, 14.691], [-12.259, 6.331, 14.726], [-1.079, 6.776, 15.16], [2.039, 6.514, 15.028], [-4.69, 3.708, 15.174], [-3.988, 7.381, 15.289], [-7.703, 4.293, 15.298], [-1.657, 3.644, 15.353], [-7.926, 8.241, 15.501], [-10.218, 8.822, 16.308], [-6.166, 6.018, 16.484], [-9.454, 6.316, 16.577], [0.641, 4.886, 16.659], [-5.588, 9.135, 16.783], [-2.84, 5.428, 16.767], [-8.478, 10.638, 16.809], [-0.066, 1.911, 16.759], [-3.358, 2.18, 16.841], [-2.292, 8.61, 16.938], [2.233, 6.344, 18.323], [-4.721, 4.223, 18.357], [-7.818, 4.687, 18.376], [-4.208, 7.291, 18.394], [-1.52, 3.524, 18.417], [-7.387, 7.82, 18.395], [-0.85, 6.495, 18.432], [-6.681, 11.049, 18.632], [-10.405, 8.381, 18.628], [-8.69, 9.873, 19.995], [-9.136, 6.55, 20.024], [-5.442, 9.163, 20.024], [0.624, 4.543, 19.841], [0.086, 1.279, 19.881], [-2.726, 5.314, 20.011], [-3.231, 2.056, 20.064], [-6.011, 5.965, 19.97], [-2.211, 8.534, 20.028], [-6.87, 11.175, 21.681], [-7.386, 8.005, 21.542], [-7.74, 4.477, 21.639], [2.422, 5.914, 21.559], [-10.516, 8.517, 21.618], [-0.686, 6.316, 21.503], [-1.202, 3.205, 21.53], [-4.16, 7.235, 21.617], [-4.652, 4.098, 21.51], [-8.661, 9.834, 23.292], [-9.162, 6.594, 23.2], [-5.451, 9.173, 23.225], [0.602, 4.544, 23.138], [0.08, 1.316, 23.12], [-2.675, 5.222, 23.192], [-3.184, 2.008, 23.205], [-5.894, 5.773, 23.311], [-2.148, 8.457, 23.119]]}, "structure_relaxed_in_r2scan": {"lattice_angstrom": [[4.174, 5.904, 0.0], [-12.523, 5.904, 0.0], [-4.068, 2.161, 41.303]], "species": ["Rh", "Rh", "Rh", "Rh", "Rh", "Rh", "Rh", "Rh", "Rh", "Hf", "Hf", "Hf", "Hf", "Hf", "Hf", "Hf", "Hf", "Hf", "Rh", "Rh", "Rh", "Rh", "Rh", "Rh", "Rh", "P", "P", "Rh", "Rh", "P", "P", "In", "P", "In", "Hf", "In", "In", "In", "In", "P", "P", "P", "In", "In", "P", "P", "In", "P", "P", "In", "In", "P", "In", "In", "In", "In", "In", "P", "P", "P", "P", "In", "In", "In", "In", "P", "P", "P", "P", "In", "In", "In", "In", "P", "P", "P", "P", "In", "In", "In", "In", "P", "P", "P", "P", "In", "In", "In", "In", "P", "P", "P", "P", "In", "In", "In", "In", "P", "P", "P", "P", "P", "P", "In", "P", "In", "In", "P", "In", "P", "In", "In", "In", "P", "In", "P", "P", "P", "P", "P", "In", "P", "In", "In", "In", "In", "In", "In", "In", "P", "P", "Rh", "P", "Rh", "P", "Rh", "Rh", "Rh", "Rh", "Rh", "Rh", "Rh", "P", "Hf", "Hf", "Hf", "Hf", "Hf", "Hf", "Hf", "Hf", "Hf", "Rh", "Rh", "Rh", "Rh", "Rh", "Rh", "Rh", "Rh", "Rh", "Hf", "Hf", "Hf", "Hf", "Hf", "Hf", "Hf", "Hf", "Hf", "Rh", "Rh", "Rh", "Rh", "Rh", "Rh", "Rh", "Rh", "Rh", "Hf", "Hf", "Hf", "Hf", "Hf", "Hf", "Hf", "Hf", "Hf"], "cartesian_positions_angstrom": [[-3.172, 5.673, -16.703], [-9.101, 10.053, -16.73], [-0.034, 5.398, -16.563], [-2.887, 9.186, -16.547], [-6.451, 6.459, -16.564], [-3.958, 2.635, -16.56], [-9.778, 6.995, -16.621], [-6.086, 9.799, -16.606], [-0.238, 2.125, -16.386], [1.841, 6.909, -15.113], [-4.882, 8.015, -14.784], [-8.358, 5.13, -14.974], [-1.76, 7.191, -14.854], [-4.802, 4.748, -14.792], [-11.923, 5.72, -14.972], [-1.561, 3.945, -14.715], [-7.954, 8.331, -14.842], [1.637, 3.474, -14.789], [0.119, 5.764, -13.662], [-3.821, 2.678, -13.582], [-6.796, 3.415, -13.547], [-9.87, 6.934, -13.633], [-6.226, 10.025, -13.53], [-6.622, 6.31, -13.464], [-0.083, 1.789, -13.253], [2.522, 5.436, -13.111], [-3.619, 7.002, -12.936], [-2.468, 5.041, -12.642], [-8.958, 9.335, -12.6], [-1.976, 2.757, -12.143], [-6.912, 8.221, -12.176], [-8.38, 4.952, -11.852], [-10.707, 8.005, -11.732], [-5.049, 4.691, -11.765], [0.274, 4.169, -11.765], [-1.12, 7.234, -11.634], [-11.682, 5.56, -11.586], [-6.303, 8.694, -9.565], [-2.103, 3.07, -9.503], [-8.247, 10.399, -9.367], [-8.309, 4.191, -9.421], [-4.286, 4.406, -9.338], [-2.027, 8.555, -9.342], [2.142, 3.046, -9.288], [0.048, 4.577, -9.296], [-2.044, 1.55, -7.384], [-8.336, 5.789, -7.389], [-6.317, 7.359, -7.358], [-10.374, 7.362, -7.313], [-4.244, 5.899, -7.295], [-12.497, 5.947, -7.284], [-2.12, 7.288, -7.175], [0.049, 5.999, -7.2], [-6.262, 8.855, -5.218], [-6.262, 2.952, -5.218], [-10.436, 8.855, -5.218], [-2.087, 2.952, -5.218], [-8.349, 4.428, -5.218], [-4.174, 4.428, -5.218], [-8.349, 10.331, -5.218], [0.0, 4.428, -5.218], [-8.349, 5.904, -3.131], [-4.174, 5.904, -3.131], [-12.524, 5.904, -3.131], [0.0, 5.904, -3.131], [-6.262, 7.38, -3.131], [-2.087, 7.38, -3.131], [-10.436, 7.38, -3.131], [-2.087, 1.476, -3.131], [-6.262, 8.855, -1.044], [-6.262, 2.952, -1.044], [-10.436, 8.855, -1.044], [-2.087, 2.952, -1.044], [-8.349, 4.428, -1.044], [-4.174, 4.428, -1.044], [-8.349, 10.331, -1.044], [0.0, 4.428, -1.044], [-8.349, 5.904, 1.044], [-4.174, 5.904, 1.044], [-12.524, 5.904, 1.044], [0.0, 5.904, 1.044], [-6.262, 7.38, 1.044], [-2.087, 7.38, 1.044], [-10.436, 7.38, 1.044], [-2.087, 1.476, 1.044], [-6.262, 8.855, 3.131], [-6.262, 2.952, 3.131], [-10.436, 8.855, 3.131], [-2.087, 2.952, 3.131], [-8.349, 4.428, 3.131], [-4.174, 4.428, 3.131], [-8.349, 10.331, 3.131], [0.0, 4.428, 3.131], [-8.349, 5.904, 5.218], [-4.174, 5.904, 5.218], [-12.524, 5.904, 5.218], [0.0, 5.904, 5.218], [-6.262, 7.38, 5.218], [-2.087, 7.38, 5.218], [-10.436, 7.38, 5.218], [-2.087, 1.476, 5.218], [-8.399, 10.278, 7.267], [-8.306, 4.405, 7.264], [2.026, 2.927, 7.322], [-0.05, 4.41, 7.294], [-6.205, 2.96, 7.318], [-6.262, 8.879, 7.317], [-4.137, 4.465, 7.323], [-2.108, 2.903, 7.339], [-10.509, 7.198, 9.274], [-8.293, 5.968, 9.261], [-4.13, 6.078, 9.312], [-8.41, 11.648, 9.412], [-2.145, 1.343, 9.402], [-0.072, 5.812, 9.423], [-6.227, 7.484, 9.461], [-2.016, 7.493, 9.495], [-8.487, 9.959, 11.324], [0.01, 4.054, 11.286], [-4.115, 4.675, 11.408], [-2.282, 2.913, 11.383], [-8.32, 4.663, 11.414], [-6.233, 3.2, 11.54], [-10.522, 8.217, 11.593], [-6.16, 8.969, 11.645], [-8.456, 6.122, 13.543], [-3.308, 5.492, 13.69], [-9.252, 10.051, 13.735], [0.124, 4.892, 13.629], [-3.025, 2.418, 13.906], [-2.338, 8.545, 14.04], [-10.522, 7.656, 14.271], [-5.958, 8.216, 14.265], [-6.364, 10.566, 14.71], [-12.264, 6.286, 14.764], [-1.168, 6.717, 15.282], [2.025, 6.481, 14.899], [-4.687, 3.608, 15.117], [-3.979, 7.42, 15.366], [-7.631, 4.318, 15.396], [-1.665, 3.653, 15.38], [-7.915, 8.269, 15.593], [-10.253, 8.807, 16.283], [-6.129, 6.081, 16.457], [-9.379, 6.311, 16.591], [0.636, 4.865, 16.628], [-5.572, 9.174, 16.815], [-2.896, 5.385, 16.821], [-8.55, 10.631, 16.835], [-0.058, 1.91, 16.719], [-3.331, 2.106, 16.807], [-2.241, 8.623, 17.01], [2.216, 6.354, 18.368], [-4.646, 4.084, 18.545], [-7.78, 4.675, 18.444], [-4.104, 7.282, 18.483], [-1.498, 3.578, 18.423], [-7.336, 7.865, 18.458], [-0.91, 6.573, 18.451], [-6.658, 11.036, 18.62], [-10.37, 8.457, 18.635], [-8.668, 9.898, 20.001], [-9.14, 6.599, 20.0], [-5.431, 9.188, 20.027], [0.632, 4.551, 19.818], [0.107, 1.316, 19.855], [-2.715, 5.327, 20.08], [-3.213, 2.075, 20.042], [-5.982, 5.989, 19.967], [-2.198, 8.55, 20.164], [-6.856, 11.21, 21.66], [-7.347, 7.943, 21.559], [-7.829, 4.648, 21.62], [2.486, 5.95, 21.559], [-10.498, 8.576, 21.61], [-0.607, 6.278, 21.487], [-1.226, 3.218, 21.518], [-4.166, 7.37, 21.658], [-4.709, 4.217, 21.689], [-8.666, 9.91, 23.266], [-9.208, 6.655, 23.223], [-5.491, 9.27, 23.23], [0.652, 4.55, 23.14], [0.076, 1.372, 23.118], [-2.623, 5.324, 23.189], [-3.207, 2.068, 23.146], [-5.932, 5.908, 23.345], [-2.201, 8.532, 23.21]]}}], "notes_on_the_results": {"notes": ["in cells 1 and 3 the two interfaces together are rich in the semiconductor's anions, as the search could choose among a face's endings and add atoms; a real contact with fewer to draw on could have another barrier", "at electron barriers under 0.09 eV the Fermi level is inside r²SCAN's own conduction band, whose electrons may hold the barrier up", "in 2 of its 4 cells the two crystals have mixed, so the interface isn't abrupt: the barrier there is that of the mixed layer found, and not of the contact's own crystal and face, and the interface energy includes the heat of that reaction, as far as this thin cell and short search let it go", "the search could add or remove atoms at the chemical potentials given, as if from a reservoir, and the interface energy includes what that gained; had the two crystals been their only source, with pure elements left over, the same cells would give 0.65 J/m², or less if those elements reacted in turn"]}, "run_times": ["structure search with the learned potential PET-MAD, 5 runs (95 to 188 atoms): 305 to 1,282 s each on 16 vCPUs (AMD EPYC, Intel Xeon).", "r²SCAN relaxation in our DFT code, 4 runs (95 to 188 atoms): 298 to 855 s each on 16 vCPUs (AMD EPYC, Intel Xeon).", "r²SCAN single point in our DFT code (129 atoms): 1,185 s on 16 vCPUs (AMD EPYC).", "r²SCAN single point in our DFT code, 2 runs (185 to 188 atoms): 153 to 1,690 s each on 60 vCPUs (AMD EPYC, Intel Xeon).", "r²SCAN single point in our DFT code (95 atoms): 136 s on 16 vCPUs (AMD EPYC)."]}